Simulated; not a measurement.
{"formula": "NiWO4", "space_group": "P2/c", "property": "the gap and the moments in a hybrid functional", "method": {"name": "a hybrid functional, starting from the crystal as relaxed in r²SCAN+U (U = 2.4 eV on Ni and 3 eV on W)", "program": "dft", "settings": {"hybrid": "r2SCAN0"}, "run_in": "r²SCAN0", "as_run": ["The DFT code calculated the crystal as relaxed in r²SCAN+U, with no atom moved and in its magnetic order, in r²SCAN0, which has 25% exact exchange at every range, with the rest of exchange and correlation from r²SCAN."], "in_general": "Bands and any moments are made self-consistent in the hybrid from the ground state's magnetic order, with atoms held and without spin–orbit coupling. The less a crystal screens, the more exact exchange it needs. In our tests against 125 nonmagnetic solids' measured gaps, HSE06 was mostly nearer where PBE0 gave under 5 eV, which averaged 0.5 too wide. PBE0 was nearer above. Beyond 6.5 eV both fell short. The DFT code gives the levels and the moments, and our own scripts find the band edges among them."}, "notes": ["The DFT code calculated the crystal as relaxed in r²SCAN+U, with no atom moved and in its magnetic order, in r²SCAN0, which has 25% exact exchange at every range, with the rest of exchange and correlation from r²SCAN."], "structure": {"cell": {"a": 4.611, "b": 5.674, "c": 4.918, "beta": 89.97}, "sites": [["Ni", "2e", 0, 0.1581, 0.25], ["W", "2f", 0.5, 0.6799, 0.25], ["O", "4g", 0.2421, 0.1227, 0.5967], ["O", "4g", 0.2809, 0.392, 0.068]], "relaxed_in": "r²SCAN+U (U = 2.4 eV on Ni and 3 eV on W)", "starting_structure": "a measured one from the Crystallography Open Database"}, "values": {"band_gap_by_r²SCAN0_in_eV": 5.25}, "notes_on_the_results": {"notes": ["Band gap (r²SCAN0): 5.25 eV, indirect. The least direct gap is 5.35 eV. That is in the zone of the magnetic cell, which is twice as large as the crystal's primitive cell and folds its bands. r²SCAN+U's own gap is 3.14 eV, and its least direct gap is 3.28 eV.", "Moments in r²SCAN0: Ni 1.76 (1.70 before) μB, with a net moment of 0.00 μB per formula unit."]}, "run_times": {"this_calculation": ["r²SCAN0 single point with band energies (24 atoms, 24 k-points, bands at 9 k-points, spin-polarised): 8.5 min on 16 vCPUs (AMD EPYC)."]}}